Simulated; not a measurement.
{"formula": "TlPa(BO3)2", "space_group": "C2/c", "property": "spin–orbit splittings at the band edges", "method": {"name": "r²SCAN with spin–orbit coupling", "program": "dft", "known_error": "In our tests on 11 semiconductors with no atom heavier than tellurium, r²SCAN's split-off energies were typically 5% under the measured ones (in Carrier and Wei, arXiv:cond-mat/0403409), while its gaps are usually too narrow, and its spin splittings have had only one test against measurement (Sakano et al., arXiv:1205.3005)."}, "notes": ["The bands, and so the gap, were made self-consistent with spin–orbit coupling, with no atom moved.", "The crystal has an inversion, which with time reversal keeps every level twofold, so no band's spins are split.", "Coordinates of k are in the reciprocal axes of the conventional cell.", "The remaining notes are on the crystal's structure and ground state.", "Few compounds of Pa have been made, so a missing competing phase is likelier than usual.", "Where empty 5f levels set the gap, that in r²SCAN can be far narrower than a hybrid functional's, and we haven't tested it against measurement.", "With spin–orbit coupling a gap in r²SCAN is usually too narrow, so it needn't be nearer the real one than the gap without."], "structure": {"cell": {"a": 8.77, "b": 10.065, "c": 6.974, "beta": 104.6}, "sites": [["Tl", "4e", 0, 0.1041, 0.25], ["Pa", "4e", 0, 0.6747, 0.25], ["B", "8f", 0.2018, 0.3929, 0.2073], ["O", "8f", 0.0902, 0.3227, 0.0695], ["O", "8f", 0.1591, 0.1674, 0.7], ["O", "8f", 0.1744, 0.4772, 0.7479]], "relaxed_in": "r²SCAN", "starting_structure": "a calculated one from the Alexandria database"}, "values": {"r²SCAN_gap_without_the_coupling_eV": 3.36, "r²SCAN_gap_with_the_coupling_eV": 3.26, "valence_top_at": "zone-boundary point k = (0.5, 0.5, 0)", "conduction_bottom_at": "near k = (0.5, 0, 0.17)", "valence_spin_splitting_meV": 0, "valence_spin_splitting_coefficient_α_eV_Å": 0, "conduction_spin_splitting_meV": 0, "conduction_spin_splitting_coefficient_α_eV_Å": 0}, "ground_state": {"method": "r²SCAN", "program": "dft", "energy_above_hull_meV_per_atom": 42, "magnetic_order": "none"}, "notes_on_the_results": {"notes": ["Without the coupling, neither edge is a threefold level that lies clear of the other bands, so no split-off energy is given."]}, "run_times": {"this_property": ["r²SCAN+SOC single point with band energies (20 atoms, 36 k-points, with a search for the band edges over many further k-points): 19 s on 16 vCPUs (Intel Xeon)."]}}